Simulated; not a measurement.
{"formula": "CoV2O6", "space_group": "C2/m", "property": "relaxed structure and formation energy", "method": {"name": "r²SCAN+U (U = 2.3 eV on Co and 1 eV on V)", "program": "dft", "known_error": "On oxides and halides with a U in our tests, it missed measured formation enthalpies by 0.03 eV per atom and volumes by 1% on average. Its competing phases and elements may have used any of our builds. Put on one zero, their energies agreed within 0.13 meV per atom in nine of ten, but about one magnetic run in fifty ended in another state."}, "notes": ["The hull is built from a list of measured and predicted phases of these elements, in the same method. Most of those were relaxed by a learned potential and then loosely by DFT, which in a few left the potential's cell as it was.", "The energies of the metals with a U, and of O₂, F₂ and Cl₂, each have a shift that is fitted to measured formation enthalpies.", "A label such as O1 counts that element's sites, in the structure's order.", "A crystal with this formula and space group has been made, but this one began from another, predicted structure, and needn't have the same arrangement of atoms.", "The formation energy is relative to Co's fitted energy, V's fitted energy and O₂'s fitted energy.", "The relaxed crystal is itself among the listed phases, one from the Materials Project.", "Its gap is called direct or indirect in the zone of the magnetic cell, which is twice as large as the crystal's primitive cell and folds its bands.", "In our tests on oxides, the gap in r²SCAN with a U missed measured ones by 0.5 eV on average, and was about as often too wide as too narrow.", "r²SCAN+U can choose the wrong magnetic order, or give one to a crystal that really has none."], "caution": "Some of these results are doubtful; see the notes after them.", "structure": {"cell": {"a": 9.269, "b": 3.465, "c": 6.696, "beta": 110.89}, "sites": [["Co", "2a", 0, 0, 0], ["V", "4i", 0.1971, 0, 0.6606], ["O", "4i", 0.0406, 0, 0.7282], ["O", "4i", 0.3064, 0, 0.4341], ["O", "4i", 0.3499, 0, 0.888]], "relaxed_in": "r²SCAN+U (U = 2.3 eV on Co and 1 eV on V)", "before_relaxation": {"source": "a calculated one from the Alexandria database", "space_group": "C2/m", "cell": {"a": 9.832, "b": 3.601, "c": 6.94, "beta": 101.91}, "sites": [["Co", "2a", 0, 0, 0], ["V", "4i", 0.2391, 0, 0.6857], ["O", "4i", 0.0923, 0, 0.7737], ["O", "4i", 0.2549, 0, 0.3965], ["O", "4i", 0.3786, 0, 0.8777]]}}, "values": {"formation_energy_eV_per_atom": -2.125, "energy_above_hull_meV_per_atom": 0, "band_gap_eV": 2.38, "gap_is_direct": false, "least_direct_gap_eV": 2.4, "density_g_per_cm3": 4.24, "volume_Å3_per_atom": 11.16, "magnetic_order": "antiferromagnetic", "kind_of_order_is_decided_in_this_method": true, "net_moment_μB_per_formula_unit": 0.0, "dimensions_of_bonding": 3, "is_polar": false, "nearest_neighbours_Å": {"V–O": 1.67, "Co–O": 1.99}, "neighbours": {"Co": "6 O (2 at 1.99 and 4 at 2.18 Å) [CoO₆ octahedron, angles 75 to 105°]", "V": "5 O (2 at 1.67, 2 at 1.84 and 1 at 2.10 Å) [distorted VO₅ square pyramid; 1 more O at 2.75 Å]", "O1": "1 V at 1.67 Å and 1 Co at 1.99 Å (V–O–Co 136°)", "O2": "3 V (2 at 1.84 and 1 at 2.10 Å, the nearest two 140° apart)", "O3": "1 V at 1.67 Å and 2 Co at 2.18 Å"}, "shortest_distances_of_other_pairs_Å": {"V–V": 3.18, "Co–V": 3.39, "Co–Co": 3.47}, "lowest_mixture_of_other_formulas": [{"formula": "Co2V2O7", "space_group": "P2_1/c", "share_of_atoms": 0.611, "formation_energy_eV_per_atom": -2.01, "structure_is_from": "the Materials Project"}, {"formula": "V2O5", "space_group": "P4/n", "share_of_atoms": 0.389, "formation_energy_eV_per_atom": -2.296, "structure_is_from": "our own calculations"}], "energy_above_that_mixture_meV_per_atom": -4}, "measured": ["The measured ordered moment of its Co atoms is 4.77 μB, including a large orbital part, at 4 K, by neutron diffraction, on a powder (Markkula et al., Journal of Solid State Chemistry, 2012). The order that was measured isn't listed here, so this moment says nothing for or against the calculated order.", "An ordered moment that is measured by neutrons includes the orbital part, and in an antiferromagnet is lowered by zero-point fluctuations of the spins, while a calculated one is the spin within a sphere.", "Measured: saturation moment per atom 0.5 μB (powder, in a saturating field, 2 K, SQUID-VSM).", "Measured on V2CoO6 (C2): volume 11.12 Å³/atom (diffraction)."], "notes_on_the_results": {"notes": ["DFT reaches this structure both by itself and after a learned potential has taken the relaxation's first steps. No distortion of lower symmetry was looked for, except any that an order of spins or orbitals brings, so the crystal may be unstable against one.", "The crystal's relaxation moved far from the starting structure.", "Through its 6 O, Co shares edges with 2 Co, and corners with 6 V. Through its 5 O, V shares edges with 2 V, and corners with 3 Co and 2 V (V–O–V 140°).", "The V₂O₅ in the mixture lies 11 meV per atom below a measured form, which is in space group Pmmn (COD 2020756).", "Another structure of this formula, one from the Materials Project in space group C2/c, lies 1 meV per atom below the crystal, which counts as a tie, and its volume is about 19% larger.", "Another structure of this formula, a measured one (COD 2002873) in space group P-1, lies 2 meV per atom above the crystal, which counts as a tie, and has nearly the same volume.", "Occupations of the d shells' natural orbitals, out of 1 for each spin, with U = 2.3 eV on Co and 1 eV on V: Co, majority 1.00 × 2, 0.99, 0.98 × 2 and minority 0.99, 0.98, 0.13, 0.08, 0.04; V, majority 0.37, 0.36, 0.31, 0.30, 0.28 and minority 0.36, 0.35, 0.30, 0.29, 0.25.", "The electrons with a U may settle in several states, and this is the lowest that a search found in this cell."]}, "run_times": {"relaxation_and_ground_state": ["The learned potential PET-OMat, first guess at the structure, which DFT may not use (9 atoms): 9 s on 4 vCPUs (Intel Xeon).", "r²SCAN+U single point, 21 runs: from 4 s (9 atoms, 120 k-points, light settings) to 18 s (9 atoms, 100 k-points, spin-polarised) on 4 vCPUs (AMD EPYC), summing to 3.6 min.", "r²SCAN+U single point, 10 runs (spin-polarised): from 13 s (18 atoms, 64 k-points, light settings) to 35 s (36 atoms, 48 k-points, light settings) on 16 vCPUs (AMD EPYC), summing to 3.6 min.", "r²SCAN+U search for the lowest filling of the orbitals, 3 runs (spin-polarised, light settings): from 7 s (18 atoms, 15 k-points) to 41 s (9 atoms, 30 k-points) on 4 vCPUs (AMD EPYC), summing to 84 s.", "r²SCAN+U relaxation, 4 runs (spin-polarised): from 12 s (18 atoms, 60 k-points, 2 steps) to 55 s (18 atoms, 48 k-points, 15 steps) on 16 vCPUs, summing to 2.0 min.", "r²SCAN+U relaxation, 2 runs (9 atoms, spin-polarised): 8 s (72 k-points, 2 steps) and 42 s (60 k-points, 14 steps) on 4 vCPUs (AMD EPYC).", "r²SCAN+U single point with band energies, 3 runs (18 atoms, 242 k-points, spin-polarised): from 14 s (bands at 15 k-points) to 23 s (bands at 104 k-points) on 16 vCPUs (AMD EPYC), summing to 52 s.", "Together these used 2.1 vCPU-hours."]}}